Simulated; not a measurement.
{"formula": "RuNb4S8", "space_group": "P6_3/mmc", "property": "optical response and colour of a metal", "method": {"name": "r²SCAN", "program": "dft", "known_error": "In our tests on 21 metals, its reflectance near 633 nm missed the measured one by 4 percentage points in the median, but by 19 to 28 in copper, TiN and AuAl₂, and in an earlier test by 38 in VN."}, "notes": ["The spectrum is that of independent particles, without local fields or spin–orbit coupling. The free electrons' damping isn't calculated, but taken as 0.1 eV. The transitions between bands are smeared by 0.1 eV, and their lifetimes, which would smooth peaks and dips, are left out.", "A reflectance is a flat surface's at normal incidence, and the colour is that of its mirror reflection in daylight. They and ε are means over polarisations. The film is free-standing and has that mean ε, and the sunlight is AM1.5G. The sphere is far smaller than the wavelength, and a value for a range is a mean over photon energy. The dip is the lowest clear local minimum from 390 to 750 nm, and its place is only rough.", "The lowest plasmon is taken as the first energy at which ε₁ rises through zero with an ε₂ under 2, or under 5 if that zero is sharp. The strongest peak of energy loss can lie far higher. Over 8 eV ε₁ often grazes zero, so the plasmon can be many eV wide, and another zero could have counted. Its energy hasn't been tested against measurement."], "structure": {"cell": {"a": 6.676, "c": 11.955}, "sites": [["Ru", "2a", 0, 0, 0], ["Nb", "2b", 0, 0, 0.25], ["Nb", "6h", 0.4933, 0.9866, 0.25], ["S", "4f", "1/3", "2/3", 0.1159], ["S", "12k", 0.1657, 0.3314, 0.6204]], "relaxed_in": "r²SCAN", "starting_structure": "a guess, made by putting other elements into another crystal's structure, and relaxing or resizing it with learned potentials"}, "values": {"unscreened_plasma_energy_of_free_electrons_eV": 1.65, "least_unscreened_plasma_energy_over_polarisations_eV": 1.48, "polarisation_of_plasmon_and_onset": "along c", "lowest_plasmon_eV": 22.14, "interband_onset_eV": null, "reflectance_percent": {"450 nm": 38, "550 nm": 38, "633 nm": 32, "650 nm": 32}, "permittivity_at_633_nm": {"ε1": 11, "ε2": 5.8}, "dip_in_reflectance": {"wavelength_nm": 650, "reflectance_percent": 32}, "interband_ε2": {"0.5 eV": 20, "0.75 eV": 22, "1 eV": 11, "1.25 eV": 8.4, "1.5 eV": 6.7, "2 eV": 5.9, "3 eV": 9.8, "5 eV": 11}, "colour_CIELAB": {"L*": 67, "a*": -4, "b*": -2, "C*": 4}, "sunlight_absorbed_by_an_opaque_piece_percent": 62, "daylight_through_a_10_nm_film_percent": 40, "width_of_hyperbolic_range_eV": 0.0, "absorption_of_a_small_sphere_in_water_um2_per_um3": {"400 to 700 nm": 8.5, "700 to 1350 nm": 5.6}, "mean_interband_ε2_from_800_to_2500_nm": 13}, "ground_state": {"method": "r²SCAN", "program": "dft", "energy_above_hull_meV_per_atom": 0, "magnetic_order": "none"}, "notes_on_the_results": {"notes": ["The free electrons' plasma energy is 1.65 eV (1.5 across c and 2.0 along c). The plasmon is given for light polarised along c, where the crystal conducts best. That polarisation's ε₁ first rises through zero at 0.69 eV, but with an ε₂ of 16 that is too damped to count as a plasmon. The lowest zero that is sharp, or has little loss, is the plasmon at 22.14 eV.", "Up to 8 eV, the mean ε₂ of the transitions between bands has local peaks of 9.9 at 1.7 eV, 13 at 3.5 eV and 12 at 5.5 eV. For light polarised along c, the ε₂ of the transitions between bands is already over 1 at 0.3 eV, the lowest energy that is looked at, so no onset is given. A clear window, in which it stays under 1 just above the plasmon, is looked for only where the plasmon lies under 5 eV.", "At 633 nm, depending on the polarisation, it reflects 33% across c and 31% along c, a contrast of 3 points by the unrounded values.", "Between 0.5 and 5 eV, a small sphere of it in water absorbs with its most prominent peak at 4.16 eV, where its cross-section for each volume is 33 μm² per μm³ and ε is 1.7 + 8.2i for the polarisation that absorbs most. The sphere's plasmon needs ε₁ near −3.5 and a small ε₂.", "From 6.33 eV to 6.76 eV, ε₁ is negative for one polarisation and positive for another, and that is the widest of several such stretches. But to count as hyperbolic it has to be larger in size than ε₂ in both, and no such range is 0.05 eV wide. Within that stretch it comes nearest at 6.38 eV, where ε is 0.48 + 7.9i across c and −0.77 + 12i along c."]}, "run_times": {"this_property": ["r²SCAN single point with independent-particle optics (26 atoms, 196 k-points, 302 bands, k·p interpolation between the k-points): 68 s on 16 vCPUs (AMD EPYC)."]}}